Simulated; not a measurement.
{"formula": "LaRhBi2", "space_group": "I4/mmm", "property": "plasma frequency and Fermi velocity", "method": {"name": "r²SCAN+rVV10", "program": "The DFT code and BoltzTraP2 26.3.1", "known_error": "In our tests on 28 metals, its plasma frequencies missed the measured ones by 13% in the median and were mostly too high, most of all in the magnets Fe and FeSn, at 1.7 and 2.6 times the measured."}, "notes": ["BoltzTraP2 interpolated the bands from 1470 irreducible k-points. The sums over the Fermi surface are at 300 K, without spin–orbit coupling. The plasma frequency is Drude's, unscreened. All electrons are taken to have one mean free path λ, which isn't calculated. Correlations that make electrons heavier are left out.", "These are the figures of the magnetic order that is given, and can change much with that order.", "The remaining notes are on the crystal's structure and ground state.", "The magnetic orders were compared without spin–orbit coupling, which is strong on Rh, and can change which is lowest."], "caution": "The crystal's structure or ground state is in some doubt; see the notes after the results.", "values": {"plasma_frequency_eV": 3.48, "rms_fermi_velocity_1e5_m_per_s": 4.43, "resistivity_times_mean_free_path_1e-16_ohm_m2": 20.5, "lowest_plasma_frequency_eV": 2.43, "highest_plasma_frequency_eV": 3.91, "resistivity_times_mean_free_path_along_best_axis_1e-16_ohm_m2": 16.8, "resistivity_times_mean_free_path_along_worst_axis_1e-16_ohm_m2": 37.1, "spin_polarisation_of_current_percent": 18}, "structure": {"cell": {"a": 4.618, "c": 19.899}, "sites": [["La", "4e", 0, 0, 0.1307], ["Rh", "4d", 0, 0.5, 0.25], ["Bi", "4c", 0, 0.5, 0], ["Bi", "4e", 0, 0, 0.3245]], "relaxed_in": "r²SCAN+rVV10", "starting_structure": "a calculated one from the Alexandria database"}, "ground_state": {"method": "r²SCAN+rVV10", "program": "dft", "energy_above_hull_meV_per_atom": 31, "magnetic_order": "ferromagnetic", "kind_of_order_is_decided_in_this_method": false}, "notes_on_the_results": {"notes": ["The plasma frequency is 3.91 eV in the ab plane and 2.43 along c, with a root mean square of 3.48.", "The resistivity times λ is 16.8 × 10⁻¹⁶ Ω m² in the ab plane and 37.1 along c, with a harmonic mean of 20.5.", "The mean plasma frequency is 2.68 eV for the majority spin and 2.23 eV for the minority spin, which add in squares. In these sums the two spins have 0.36 and 0.26 states per eV and atom, with root-mean-square velocities of 4.48 and 4.37 × 10⁵ m/s. With one relaxation time, the current's spin polarisation is 18%, in favour of the majority spin.", "The remaining notes are on the crystal's structure and ground state.", "Another structure of this formula, one from Alexandria in space group P4/nmm, lies 11 meV per atom below the crystal.", "The magnetic order is undecided, since the lowest states are too close to rank with confidence. DFT often gives a metal weak moments that the real one lacks, so this one's may not be real."]}, "run_times": {"this_property": ["r²SCAN+rVV10 single point with band energies, 10 runs (8 atoms, 512 k-points, spin-polarised): from 12 s (bands at 46 k-points) to 51 s (bands at 735 k-points) on 16 vCPUs (AMD EPYC), summing to 5.8 min.", "BoltzTraP2, band interpolation and Boltzmann transport, 5 runs (8 atoms): from 4 s (9 bands, 46 irreducible k-points) to 21 s (11 bands, 1,470 irreducible k-points) on 4 vCPUs (AMD EPYC), summing to 47 s.", "Together these used 96 vCPU-minutes."]}}